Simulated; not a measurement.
{"formula": "TiFe2Co5", "space_group": "I4/mmm", "property": "orbital make-up of the electronic states", "method": {"name": "r²SCAN, with Löwdin's projections of the states", "program": "our DFT code", "known_error": "In our tests on 61 crystals, our DFT code and VASP agreed within 0.05 eV on a centre and 1 point on a share nine times in ten, but another choice of orbitals often changes a share by 10 to 60% of itself, and typically moves a centre by 0.1 eV, or by 0.3 for an early metal's d and 0.7 for a metal's p."}, "notes": ["Our DFT code projects the states on free atoms' orbitals, made orthogonal by Löwdin's method, and our own script averages over energy, so counts and shares are approximate.", "A shell's centre is the mean energy of the middle 80% of its filled states, over all its element's atoms, and its marks are the means around their 10% and 90% points. Its count includes its share of the bonds, so a formally empty shell has one too.", "Energies are from the Fermi level, and states are counted down to −12 eV, or −17 for Ti 3d. A shell may have gaps between its marks, so its centre is a mean and needn't be a level. Weight in a distant band can pull a mark far out, and the centre too.", "Densities of states are of both spins, and are converged to about 5%, except beside narrow peaks and in dips. Those at the Fermi level are averaged over about 0.1 eV, so beside a steep edge they take in its tail.", "The rest of the states lies in shells that aren't named, such as most elements' outer s, or in no orbital, as between the atoms. Most metals' empty p shells aren't projected on, so their neighbours' counts and shares take in part of that weight.", "The remaining notes are on the crystal's structure and ground state.", "r²SCAN puts the magnetic metals Cr, Fe and Co too low in energy beside many of their compounds, so one that has been made can seem unstable, most of all where that element is among its competing phases.", "r²SCAN can give a metal moments that are too large, or that the real one lacks, and can choose the wrong order."], "structure": {"cell": {"a": 3.993, "c": 11.776}, "sites": [["Ti", "2a", 0, 0, 0], ["Fe", "4e", 0, 0, 0.2525], ["Co", "2b", 0, 0, 0.5], ["Co", "8g", 0, 0.5, 0.1304]], "relaxed_in": "r²SCAN", "starting_structure": "a calculated one from the Alexandria database"}, "values": {"filled_shells": {"Ti 3d": {"electrons_per_atom": 3.0, "centre_eV": -2.68, "lower_mark_eV": -4.9, "upper_mark_eV": -0.7}, "Fe 3d": {"electrons_per_atom": 6.6, "centre_eV": -3.42, "lower_mark_eV": -5.4, "upper_mark_eV": -1.7}, "Co 3d": {"electrons_per_atom": 7.8, "centre_eV": -2.82, "lower_mark_eV": -4.7, "upper_mark_eV": -1.3}}, "states_at_the_fermi_level_per_eV_per_atom": 0.81, "mean_states_per_eV_per_atom_in_ranges_from_the_fermi_level": {"−1.5 to 0 eV": 0.62, "−0.3 to 0 eV": 0.73, "0 to 0.3 eV": 0.8, "0 to 1.5 eV": 1.06}, "shares_at_the_fermi_level_percent": {"Co 3d": 52, "Ti 3d": 18, "Fe 3d": 11, "the rest": 19}, "states_at_the_fermi_level_per_eV_per_atom_of_its_element": {"Ti 3d": 1.14, "Fe 3d": 0.36, "Co 3d": 0.68}}, "ground_state": {"method": "r²SCAN", "program": "our DFT code", "energy_above_hull_meV_per_atom": 46, "magnetic_order": "ferrimagnetic"}, "notes_on_the_results": {"notes": ["Within 1.5 eV of the Fermi level the density of states, per eV and atom and averaged over about 0.1 eV, is highest (1.75) at +1.40 eV. Within 1.5 eV of the Fermi level it is lowest (0.25) at −0.70 eV."]}, "run_times": {"this_property": ["Our DFT code, r²SCAN single point with density of states (8 atoms, 9×9×9 k-mesh, 17×17×17 k-mesh for the density of states, spin-polarised): 70 s on 16 vCPUs (Intel Xeon)."]}}